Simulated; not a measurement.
{"formula": "LaAlF6", "space_group": "Fm-3m", "property": "band gap under pressure", "method": {"name": "r²SCAN, from cells of slightly less and more volume with the shape and atoms relaxed, at 0 K", "program": "dft", "known_error": "In our tests of r²SCAN on nine mostly stiff crystals without moments, the gap's dE/d ln V was on average 1.0 eV from the measured one and its dE/dP 7 meV per GPa, though a soft crystal's error per GPa can be many times that."}, "notes": ["The remaining notes are on the crystal's structure and ground state.", "The gap of a halide in r²SCAN is typically 25 to 35% too narrow, by our tests."], "structure": {"cell": {"a": 8.28}, "sites": [["La", "4a", 0, 0, 0], ["Al", "4b", 0.5, 0.5, 0.5], ["F", "24e", 0.2817, 0, 0]], "relaxed_in": "r²SCAN", "starting_structure": "a calculated one from the Alexandria database"}, "values": {"gap_slope_with_pressure_meV_per_GPa": 105, "gap_slope_with_log_volume_eV": -9.14, "least_direct_gap_slope_with_log_volume_eV": -9.14, "hydrostatic_bulk_modulus_GPa": 86.9}, "ground_state": {"method": "r²SCAN", "program": "dft", "energy_above_hull_meV_per_atom": 88, "band_gap_eV": 7.24, "magnetic_order": "none"}, "notes_on_the_results": {"notes": ["With 2% less and more volume (steps of 0.02 in ln V), and the shape and atoms relaxed, the pressure changes by +1.82 and −1.66 GPa, which is a bulk modulus of 86.9 GPa.", "The r²SCAN gap changes by +181 meV when squeezed and by −185 meV when stretched, so dE/d ln V is −9.14 eV and dE/dP is 105.2 meV per GPa.", "The gap stays direct, so the least direct gap has nearly the same slope."]}, "run_times": {"this_property": ["r²SCAN relaxation in a fixed cell, 3 runs (8 atoms, 7×7×7 k-mesh): from 7 s (1 step) to 16 s (3 steps) on 4 vCPUs (Intel Xeon), summing to 39 s.", "r²SCAN single point with band energies, 3 runs (8 atoms, 4×4×4 k-mesh, bands at 22 k-points): 7 to 8 s each on 4 vCPUs (Intel Xeon), summing to 22 s.", "Together these used 4.1 vCPU-minutes."]}}